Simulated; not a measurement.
{"material": "amorphous La₀.₆Ga₀.₄O₁.₅ on monolayer WS₂", "family": "amorphous insulators on monolayer channels", "design": {"channel": "WS2", "host": "La", "guest": "Ga", "share": 0.4, "nitrogen": 0}, "what": "one periodic stack of amorphous La₀.₆Ga₀.₄O₁.₅ and monolayer WS₂, with two interfaces", "formula": "Ga18La26W12H8O70S24", "method": "A stack is periodic, with one perfect trigonal prismatic sheet of 12 formula units between the two faces of a film of the insulator. The film was melted and quenched alone by the learned potential PET-MAD, with every mass set to 25 u, and four hydrogens on each face, which extra anions balance (two H₂O in an oxide). Restraints kept it within 21 Å, the anions apart, and each hydrogen on an anion near its face. That potential, with D3's dispersion, laid the sheet on the film and set the stack's height. Then r²SCAN+rVV10 relaxed its atoms for up to about eight steps at Γ, and r²SCAN at one other k-point lined up the sheet and the film's middle by the potentials at their atoms. The insulator's edges are medians over 6 cells of the glass alone, which PET-MAD quenched and r²SCAN relaxed. They are from PBE0 with 1/ε∞ of exact exchange, in one snapshot of PET-MAD's zero-point and 300 K vibrations. The sheet is cut from the 2H crystal, as r²SCAN+rVV10 relaxes that. Its edges are the free sheet's in HSE06, each moved as spin–orbit coupling moves r²SCAN's. The code is our DFT code, but for the crystal, the spin–orbit shifts and the glass's ε∞, which are VASP's.", "check_against_measurements": {"summary": "This method failed its check, against 20 barriers for holes by photoemission on MoS₂ and WS₂ of one or more layers. A change of insulator was 1.31 eV off (root mean square), where 0.5 was allowed and predicting no change gives 1.28. The values were 1.0 eV off, and the worst, one each of TiO₂ and ZnO, 2.5 eV. Three changes of channel on silica were 0.95 eV off, against 0.57. Six conduction edges by internal photoemission were from 0.4 eV too low to 1.4 eV too high. These figures are from before hydrogen was tethered to the anions in the melt. The channel's gap, which the barrier for electrons subtracts, is unchecked, as are the density, the permittivity and the bonds.", "properties": {}}, "caveats": ["The barriers rest on the dipoles of the film's faces, which the potential and the assumed amount of hydrogen set, and the standard errors leave that out. The potential feels no long-range field, and nothing keeps a film unpolarised. So a stack's barriers are for the film's middle, between faces whose own can differ by 2 eV. An insulator that is grown on a sheet may meet it quite differently, and its screening of the sheet's gap isn't included.", "A stack has a gap if r²SCAN gives it over 0.3 eV at its one k-point. The others are averaged in, and the mean is unsound if they are the majority.", "By our own rule, a cell is partly crystallised if its cations' strongest Bragg peak is over half a perfect crystal's. Glassy ones have 0.15 to 0.4 of it, and some lie between.", "The hybrid's gaps of these glasses can miss those of real films by about 2 eV either way. Silica's is 9.9 eV against a measured 8.9 (Afanas'ev and Stesmans, 2000).", "The quick quench leaves defects in some films, such as molecules of water, or silicon with under four anions."], "this_stack": {"electron_barrier_ev": 2.286, "hole_barrier_ev": 0.983, "r2scan_gap_at_one_k_point_ev": 1.911}, "mean_of_all_stacks": {"electron_barrier_ev": 2.59, "hole_barrier_ev": 0.679, "percent_with_a_gap": 100.0}, "partly_crystallised": false, "strongest_bragg_peak_of_the_cations": 0.194, "closest_pair_across_without_hydrogen": {"atoms": "S–O", "angstrom": 3.05}, "hydrogens_on_no_anion": 0, "oxygens_with_two_or_more_hydrogens": 0, "quench_ps": 15.6, "structure_from_learned_potential": {"lattice_angstrom": [[10.97, 0.0, 0.0], [-5.485, 9.5, 0.0], [0.0, 0.0, 24.972]], "sites_fractional": [["W", 0.1651, 0.6927, 0.0476], ["S", 0.8326, 0.3596, 0.9872], ["S", 0.8337, 0.3587, 0.1124], ["W", 0.3318, 0.0258, 0.0485], ["S", 0.9975, 0.6912, 0.9862], ["S", 0.001, 0.6932, 0.1118], ["W", 0.1649, 0.191, 0.0487], ["S", 0.8319, 0.8577, 0.9862], ["S", 0.8331, 0.859, 0.1116], ["W", 0.333, 0.5257, 0.0486], ["S", 0.9986, 0.1915, 0.986], ["S", 0.9994, 0.1918, 0.1111], ["W", 0.5005, 0.8602, 0.0487], ["S", 0.166, 0.5246, 0.9854], ["S", 0.1672, 0.5282, 0.1092], ["W", 0.4992, 0.3586, 0.0493], ["S", 0.1651, 0.0249, 0.9859], ["S", 0.166, 0.0257, 0.1113], ["W", 0.6664, 0.6924, 0.0495], ["S", 0.3318, 0.3582, 0.9865], ["S", 0.3314, 0.3589, 0.1112], ["W", 0.8324, 0.025, 0.0487], ["S", 0.4998, 0.6935, 0.9877], ["S", 0.4989, 0.6927, 0.1113], ["W", 0.6668, 0.192, 0.0495], ["S", 0.3337, 0.8598, 0.9855], ["S", 0.3324, 0.8591, 0.1096], ["W", 0.8335, 0.5259, 0.05], ["S", 0.5006, 0.1921, 0.9869], ["S", 0.4987, 0.1918, 0.1116], ["W", 0.9993, 0.8582, 0.0489], ["S", 0.6665, 0.5256, 0.9873], ["S", 0.665, 0.5254, 0.1122], ["W", 0.9992, 0.3583, 0.0485], ["S", 0.6666, 0.0265, 0.9863], ["S", 0.6661, 0.025, 0.1117], ["Ga", 0.8014, 0.9357, 0.5189], ["Ga", 0.0267, 0.3484, 0.3055], ["O", 0.24, 0.7337, 0.5024], ["O", 0.6236, 0.5249, 0.5709], ["O", 0.1991, 0.9488, 0.3038], ["O", 0.9541, 0.6161, 0.4425], ["O", 0.9637, 0.6692, 0.8549], ["O", 0.0725, 0.3988, 0.8207], ["O", 0.6891, 0.273, 0.3842], ["La", 0.665, 0.9893, 0.299], ["O", 0.2792, 0.0728, 0.69], ["O", 0.4126, 0.0655, 0.7769], ["O", 0.7316, 0.9815, 0.3906], ["La", 0.8918, 0.7458, 0.7277], ["O", 0.1193, 0.3972, 0.2181], ["La", 0.308, 0.634, 0.29], ["O", 0.4291, 0.549, 0.2379], ["O", 0.5891, 0.8923, 0.7242], ["O", 0.8942, 0.6613, 0.2565], ["La", 0.6629, 0.6442, 0.2781], ["La", 0.4396, 0.6508, 0.7001], ["O", 0.1396, 0.7889, 0.7275], ["La", 0.0548, 0.3017, 0.7124], ["O", 0.1724, 0.1789, 0.4347], ["O", 0.411, 0.6164, 0.6005], ["O", 0.9069, 0.0797, 0.8382], ["O", 0.18, 0.9873, 0.5251], ["O", 0.3884, 0.2492, 0.3406], ["O", 0.6361, 0.2855, 0.6874], ["O", 0.3312, 0.817, 0.6393], ["La", 0.0498, 0.3251, 0.5647], ["O", 0.9058, 0.9093, 0.4654], ["O", 0.1958, 0.2413, 0.7753], ["O", 0.4796, 0.1859, 0.5851], ["Ga", 0.5278, 0.1958, 0.5155], ["O", 0.6679, 0.6831, 0.4132], ["O", 0.0513, 0.1729, 0.6317], ["La", 0.5377, 0.148, 0.8573], ["La", 0.7803, 0.3942, 0.2887], ["O", 0.1886, 0.9268, 0.4215], ["O", 0.8322, 0.8662, 0.5807], ["O", 0.6031, 0.4186, 0.25], ["La", 0.4884, 0.7394, 0.4162], ["O", 0.6185, 0.8453, 0.498], ["O", 0.9991, 0.5261, 0.5617], ["La", 0.1193, 0.6262, 0.7969], ["Ga", 0.8086, 0.8634, 0.3997], ["O", 0.7566, 0.7158, 0.7965], ["La", 0.71, 0.4949, 0.433], ["La", 0.437, 0.3036, 0.7352], ["O", 0.9134, 0.5313, 0.7377], ["O", 0.094, 0.9411, 0.803], ["O", 0.455, 0.5076, 0.7647], ["O", 0.0327, 0.5207, 0.3045], ["Ga", 0.3253, 0.3219, 0.4705], ["La", 0.7968, 0.9858, 0.6567], ["O", 0.6924, 0.7309, 0.6714], ["Ga", 0.0385, 0.0712, 0.7939], ["O", 0.3458, 0.4786, 0.4376], ["La", 0.4505, 0.1131, 0.3872], ["Ga", 0.0533, 0.5846, 0.4933], ["Ga", 0.749, 0.6853, 0.608], ["O", 0.2927, 0.333, 0.5435], ["O", 0.3429, 0.6721, 0.8098], ["O", 0.7409, 0.8752, 0.2394], ["La", 0.6777, 0.8754, 0.8087], ["La", 0.1442, 0.1295, 0.3313], ["O", 0.9391, 0.3548, 0.6417], ["La", 0.7491, 0.382, 0.6028], ["O", 0.5157, 0.1357, 0.2728], ["O", 0.6274, 0.0112, 0.6143], ["La", 0.4567, 0.8288, 0.5621], ["La", 0.2365, 0.1298, 0.6077], ["Ga", 0.096, 0.0032, 0.4626], ["O", 0.7834, 0.5587, 0.3476], ["Ga", 0.229, 0.9692, 0.7537], ["Ga", 0.2753, 0.3761, 0.2315], ["O", 0.8511, 0.2134, 0.2853], ["O", 0.3694, 0.8388, 0.2319], ["O", 0.9453, 0.8982, 0.3518], ["O", 0.4567, 0.0179, 0.4825], ["O", 0.8268, 0.2251, 0.7576], ["O", 0.2051, 0.3679, 0.3043], ["O", 0.9181, 0.9919, 0.7341], ["O", 0.5404, 0.7395, 0.3239], ["Ga", 0.358, 0.9595, 0.2805], ["Ga", 0.1721, 0.4493, 0.413], ["O", 0.3798, 0.3675, 0.6526], ["La", 0.0309, 0.7278, 0.3502], ["O", 0.0602, 0.4224, 0.4734], ["O", 0.0226, 0.2954, 0.379], ["O", 0.4321, 0.9123, 0.3403], ["Ga", 0.7647, 0.3524, 0.7437], ["Ga", 0.438, 0.4674, 0.5891], ["O", 0.5234, 0.925, 0.859], ["O", 0.5693, 0.6577, 0.8721], ["Ga", 0.4454, 0.2608, 0.2687], ["O", 0.6437, 0.3606, 0.7947], ["O", 0.8745, 0.6358, 0.6358], ["La", 0.4905, 0.0238, 0.6828], ["O", 0.1914, 0.5388, 0.7082], ["O", 0.4717, 0.2854, 0.4638], ["O", 0.2764, 0.2112, 0.2361], ["O", 0.7632, 0.2477, 0.8707], ["O", 0.8831, 0.1286, 0.5203], ["Ga", 0.8965, 0.2438, 0.8306], ["La", 0.8274, 0.2101, 0.4388], ["La", 0.3205, 0.4665, 0.8376], ["La", 0.0946, 0.6356, 0.6494], ["O", 0.4613, 0.3348, 0.8721], ["Ga", 0.2615, 0.9026, 0.4853], ["La", 0.7111, 0.5469, 0.8557], ["O", 0.7204, 0.3073, 0.5066], ["O", 0.2496, 0.6231, 0.3817], ["H", 0.944, 0.6945, 0.223], ["H", 0.7974, 0.9097, 0.2075], ["H", 0.0919, 0.4077, 0.1826], ["H", 0.3592, 0.853, 0.194], ["H", 0.0004, 0.7702, 0.8517], ["H", 0.4212, 0.3197, 0.9076], ["H", 0.5533, 0.6852, 0.9069], ["H", 0.4399, 0.8369, 0.8472]]}, "structure_after_r2scan": {"lattice_angstrom": [[10.97, 0.0, 0.0], [-5.485, 9.5, 0.0], [0.0, 0.0, 24.972]], "sites_fractional": [["W", 0.1579, 0.7477, 0.0449], ["S", 0.8237, 0.4129, 0.9831], ["S", 0.8274, 0.4135, 0.1095], ["W", 0.3246, 0.0803, 0.0466], ["S", 0.9908, 0.7469, 0.9831], ["S", 0.9929, 0.7481, 0.1089], ["W", 0.1574, 0.2457, 0.0451], ["S", 0.8242, 0.9119, 0.9824], ["S", 0.8253, 0.9136, 0.1084], ["W", 0.3254, 0.5802, 0.0454], ["S", 0.9908, 0.2458, 0.9817], ["S", 0.9903, 0.2452, 0.1076], ["W", 0.492, 0.9134, 0.0464], ["S", 0.1584, 0.5803, 0.982], ["S", 0.1579, 0.5818, 0.1066], ["W", 0.4929, 0.4127, 0.0462], ["S", 0.159, 0.0796, 0.9825], ["S", 0.1571, 0.0803, 0.1088], ["W", 0.6583, 0.7463, 0.0461], ["S", 0.326, 0.4132, 0.9826], ["S", 0.3253, 0.4121, 0.1076], ["W", 0.8243, 0.0792, 0.045], ["S", 0.492, 0.7481, 0.9836], ["S", 0.4913, 0.7453, 0.1092], ["W", 0.6599, 0.2462, 0.0471], ["S", 0.3265, 0.9153, 0.9828], ["S", 0.3239, 0.9129, 0.1084], ["W", 0.8261, 0.5799, 0.0467], ["S", 0.494, 0.2449, 0.9846], ["S", 0.4921, 0.2465, 0.1098], ["W", 0.9918, 0.9136, 0.0456], ["S", 0.6599, 0.5794, 0.9838], ["S", 0.6586, 0.5798, 0.1094], ["W", 0.9911, 0.4125, 0.0449], ["S", 0.6569, 0.0795, 0.9833], ["S", 0.6595, 0.0788, 0.1095], ["Ga", 0.8077, 0.9193, 0.5196], ["Ga", 0.022, 0.3255, 0.3105], ["O", 0.2492, 0.7171, 0.5018], ["O", 0.6353, 0.5091, 0.5674], ["O", 0.1956, 0.9309, 0.3004], ["O", 0.9592, 0.6031, 0.4476], ["O", 0.941, 0.6383, 0.8666], ["O", 0.0634, 0.3802, 0.8209], ["O", 0.6912, 0.2477, 0.3837], ["La", 0.6617, 0.9741, 0.2998], ["O", 0.277, 0.0512, 0.6905], ["O", 0.4133, 0.0462, 0.7778], ["O", 0.7343, 0.9663, 0.3905], ["La", 0.8923, 0.7285, 0.7276], ["O", 0.1549, 0.4181, 0.2061], ["La", 0.3068, 0.6145, 0.2883], ["O", 0.4381, 0.5325, 0.2434], ["O", 0.5897, 0.8702, 0.7239], ["O", 0.9009, 0.6527, 0.2624], ["La", 0.6656, 0.6265, 0.2883], ["La", 0.4455, 0.6309, 0.6923], ["O", 0.1401, 0.7683, 0.7307], ["La", 0.0459, 0.283, 0.7175], ["O", 0.1827, 0.1568, 0.4321], ["O", 0.4222, 0.5994, 0.595], ["O", 0.912, 0.0675, 0.8415], ["O", 0.1848, 0.9686, 0.5248], ["O", 0.3917, 0.2343, 0.3347], ["O", 0.6351, 0.2676, 0.6887], ["O", 0.3415, 0.787, 0.6431], ["La", 0.0572, 0.3097, 0.5676], ["O", 0.9095, 0.8922, 0.4655], ["O", 0.1943, 0.2228, 0.7754], ["O", 0.4819, 0.1677, 0.5845], ["Ga", 0.5322, 0.1797, 0.5151], ["O", 0.6697, 0.6671, 0.4084], ["O", 0.0585, 0.158, 0.6346], ["La", 0.5372, 0.1337, 0.8568], ["La", 0.7811, 0.3748, 0.2912], ["O", 0.1938, 0.9066, 0.4209], ["O", 0.8427, 0.849, 0.5804], ["O", 0.6144, 0.4087, 0.2497], ["La", 0.4883, 0.7242, 0.4163], ["O", 0.625, 0.8301, 0.4984], ["O", 0.011, 0.5103, 0.5656], ["La", 0.1054, 0.6115, 0.8062], ["Ga", 0.8121, 0.8501, 0.4001], ["O", 0.7614, 0.7052, 0.7979], ["La", 0.7175, 0.4852, 0.4378], ["La", 0.4333, 0.2868, 0.7353], ["O", 0.9099, 0.5109, 0.7417], ["O", 0.0937, 0.9217, 0.8044], ["O", 0.4598, 0.4985, 0.765], ["O", 0.0334, 0.4985, 0.3047], ["Ga", 0.3283, 0.3036, 0.4693], ["La", 0.8054, 0.9705, 0.6549], ["O", 0.6995, 0.714, 0.6696], ["Ga", 0.0392, 0.0531, 0.7958], ["O", 0.3488, 0.4618, 0.4375], ["La", 0.4512, 0.1013, 0.3871], ["Ga", 0.0602, 0.5688, 0.4968], ["Ga", 0.7582, 0.6673, 0.6068], ["O", 0.2969, 0.3142, 0.5425], ["O", 0.3161, 0.6544, 0.832], ["O", 0.7479, 0.8554, 0.2456], ["La", 0.6859, 0.8682, 0.8064], ["La", 0.1455, 0.1087, 0.3309], ["O", 0.9373, 0.334, 0.6457], ["La", 0.7516, 0.361, 0.6045], ["O", 0.5172, 0.118, 0.267], ["O", 0.6331, 0.9956, 0.6152], ["La", 0.4621, 0.8153, 0.5618], ["La", 0.2432, 0.1149, 0.6073], ["Ga", 0.0998, 0.9816, 0.4616], ["O", 0.7899, 0.5376, 0.352], ["Ga", 0.2295, 0.9506, 0.7549], ["Ga", 0.2828, 0.3644, 0.2288], ["O", 0.8534, 0.194, 0.2839], ["O", 0.3627, 0.819, 0.2306], ["O", 0.9523, 0.8823, 0.3543], ["O", 0.4631, 0.0032, 0.4815], ["O", 0.8085, 0.1974, 0.7639], ["O", 0.1904, 0.3342, 0.2965], ["O", 0.9137, 0.9747, 0.7371], ["O", 0.5344, 0.7264, 0.3251], ["Ga", 0.3579, 0.9458, 0.2794], ["Ga", 0.1744, 0.4349, 0.4153], ["O", 0.3952, 0.3579, 0.651], ["La", 0.0372, 0.7098, 0.3521], ["O", 0.0635, 0.4056, 0.4756], ["O", 0.0282, 0.2768, 0.3818], ["O", 0.4281, 0.9004, 0.3402], ["Ga", 0.7593, 0.3327, 0.746], ["Ga", 0.4487, 0.4495, 0.5856], ["O", 0.5323, 0.9156, 0.8622], ["O", 0.5604, 0.6481, 0.8737], ["Ga", 0.4523, 0.2482, 0.2631], ["O", 0.6368, 0.3411, 0.7964], ["O", 0.8776, 0.6141, 0.6377], ["La", 0.4944, 0.0027, 0.6852], ["O", 0.1985, 0.5163, 0.7125], ["O", 0.4791, 0.2731, 0.4638], ["O", 0.2937, 0.2053, 0.2239], ["O", 0.7643, 0.2368, 0.8777], ["O", 0.8903, 0.1123, 0.523], ["Ga", 0.8904, 0.2261, 0.8349], ["La", 0.828, 0.1909, 0.4415], ["La", 0.312, 0.4504, 0.835], ["La", 0.0994, 0.6133, 0.6547], ["O", 0.4419, 0.3109, 0.8699], ["Ga", 0.2681, 0.8856, 0.4847], ["La", 0.69, 0.5299, 0.8545], ["O", 0.7253, 0.2909, 0.5075], ["O", 0.2482, 0.6048, 0.3812], ["H", 0.9552, 0.6998, 0.2311], ["H", 0.8293, 0.9004, 0.2228], ["H", 0.1699, 0.469, 0.1733], ["H", 0.3532, 0.8391, 0.1938], ["H", 0.978, 0.7388, 0.8625], ["H", 0.3863, 0.2821, 0.9023], ["H", 0.525, 0.6926, 0.8973], ["H", 0.4437, 0.8266, 0.8545]]}, "definitions": "The barrier for holes is the channel's valence edge less the insulator's, and that for electrons is the insulator's conduction edge less the channel's. By our own rule, the glass's valence edge passes over one filled level for every 20 anions, which in oxides usually puts it 0.2 to 0.7 eV under the highest, and with nitrogen can put it further. Its conduction edge passes over up to as many empty levels that are spread over fewer than ten atoms.", "run_times": ["r²SCAN and HSE06 on the channel in our DFT code, 2 runs (3 to 12 atoms): 22 to 28 s each on 16 vCPUs (AMD EPYC, Intel Xeon).", "melt, quench and vibrations of the glass with PET-MAD, 6 runs (100 atoms): 925 to 2,149 s each on 4 vCPUs (AMD EPYC, Intel Xeon).", "r²SCAN relaxation of the glass in our DFT code, 6 runs (100 atoms): 144 to 600 s each on 16 vCPUs (AMD EPYC).", "levels of the glass in our DFT code, once with HSE06 and twice with dielectric-dependent PBE0, 6 runs (100 atoms): 343 to 1,923 s each on 16 vCPUs (AMD EPYC, Intel Xeon).", "melt and quench of the film with PET-MAD, 16 runs (122 atoms): 1,922 to 2,741 s each on 4 vCPUs (AMD EPYC).", "relaxation of the sheet on the film with PET-MAD and D3, 16 runs (158 atoms): 393 to 560 s each on 4 vCPUs (AMD EPYC).", "r²SCAN+rVV10 relaxation of the stack in our DFT code, 16 runs (158 atoms): 78 to 249 s each on 16 vCPUs (AMD EPYC, Intel Xeon)."]}